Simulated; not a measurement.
{"formula": "PoBr", "space_group": "C2/m", "property": "refractive index and optical absorption", "method": {"name": "r²SCAN with spin–orbit coupling, by independent particles, with the shift that would give HSE06's gap without the coupling, and without excitons, local fields or phonons", "program": "dft", "known_error": "In our tests it missed 15 measured gaps of compounds of Tl, Pb or Bi by 0.4 eV on average, mostly too low, and eight refractive indices were 4% too high."}, "notes": ["Each transition is smeared by 0.1 eV, which limits how well an onset is placed.", "Local fields would lower the index and the absorption most for light polarised perpendicular to its chains.", "The remaining notes are on the crystal's structure and ground state.", "Nearly all the compounds of Po from which the hull is built are copies of like elements' compounds, so a missing competing phase is likelier than usual.", "The ground state's two gaps alone don't show whether spin–orbit coupling has inverted the bands.", "Without spin–orbit coupling, the gap in r²SCAN+rVV10 of a compound of Pb, Bi or Po can be far wider than the real one, as it is in PbTe and Bi₂Te₃.", "With spin–orbit coupling a gap in r²SCAN+rVV10 is usually too narrow, unless the bands are inverted, so it needn't be nearer the real one than the gap without."], "values": {"refractive_index_at_long_wavelengths": 3.56, "electronic_permittivity": 12.6, "refractive_index_at_589_nm": 3.61, "refractive_index_at_589_nm_by_polarisation": {"along b": 3.0, "along c": 3.5, "perpendicular to the bc plane": 4.5}, "birefringence_at_long_wavelengths": 1.148, "birefringence_at_589_nm": 1.5, "abbe_number": null, "onset_of_direct_absorption_at_1_per_μm_eV": 1.0, "onset_above_band_gap_eV": 0.19, "onset_of_direct_absorption_at_10_per_μm_eV": 1.32, "direct_absorption_at_589_nm_per_μm": 29, "efficiency_of_an_ideal_solar_cell_0.5_μm_thick_by_direct_absorption_percent": 23.9}, "structure": {"cell": {"a": 14.548, "b": 4.265, "c": 11.089, "beta": 126.48}, "sites": [["Po", "4i", 0.0745, 0, 0.344], ["Po", "4i", 0.298, 0, 0.7002], ["Br", "4i", 0.1083, 0, 0.9459], ["Br", "4i", 0.3586, 0, 0.3171]], "relaxed_in": "r²SCAN+rVV10", "starting_structure": "a guess, made by putting other elements into another crystal's structure, with its cell estimated from like compounds, by learned potentials and a fit to DFT's volumes"}, "ground_state": {"method": "r²SCAN+rVV10", "program": "dft", "energy_above_hull_meV_per_atom": 18, "magnetic_order": "none"}, "notes_on_the_results": {"notes": ["Every transition is moved up by 0.34 eV, which without the coupling would make the least direct gap 1.14 eV, as in HSE06. The coupling narrows r²SCAN's least direct gap by 0.32 eV, to 0.48 eV, which the shift makes 0.81 eV. The band gap is taken as 0.81 eV too, since the change in r²SCAN's would leave the one in HSE06 at 0.84 eV, above that direct gap.", "Some polarisation reaches 1 per μm at 0.91 eV, and at 1.27 eV all of them do, a spread of 0.36 eV. The first polarisation lies along b and the last at 25° from c, 90° apart.", "Up to 8 eV, the mean ε₂, smoothed by 0.1 eV, has a peak of 14 at 3.1 eV.", "Light of 589 nm lies above the direct gap, so the index there is the real part of a complex one, which we haven't tested and which can change fast with the wavelength. The mean index doesn't rise from 656 nm to 486, where it is 3.75 and 3.44, so it has no Abbe number.", "Sunlight (AM1.5G) offers 53.8 mA/cm² above the band gap of 0.81 eV, of which a film 500 nm thick on a mirror, with no reflection at its front, absorbs 49.4. With only the radiative loss of a perfect absorber with that gap, a film's efficiency would be 23.9%.", "Without the coupling, by the same functional and shift, absorption would reach 1 per μm at 1.67 eV, which is 0.67 eV above its band gap of 1.00 eV; the spread between polarisations would be 0.12 eV; at 589 nm the absorption would be 9.7 per μm and the index 4.48; a film's efficiency would be 17.7%.", "HSE06's own gap with the coupling is 0.67 eV, where this spectrum takes 0.81."]}, "run_times": {"this_property": ["r²SCAN single point, 2 runs (8 atoms): 13 s (40 k-points) and 38 s (160 k-points) on 4 vCPUs (Intel Xeon).", "r²SCAN single point with band energies (8 atoms, 108 k-points, bands at 140 k-points): 9 s on 16 vCPUs (AMD EPYC).", "r²SCAN single point with band energies (8 atoms, 108 k-points, bands at 10 k-points): 28 s on 4 vCPUs (Intel Xeon).", "HSE06 single point with band energies (8 atoms, 81 k-points, bands at 4 k-points): 23 s on 16 vCPUs (AMD EPYC).", "r²SCAN+SOC single point with band energies (8 atoms, 81 k-points, with a search for the band edges over many further k-points): 2.7 min on 16 vCPUs (AMD EPYC).", "r²SCAN+SOC ground state and band symmetries (8 atoms, 6×6×6 k-mesh): 49 s on 16 vCPUs (AMD EPYC).", "r²SCAN+SOC single point with independent-particle optics (8 atoms, 144 k-points, 1,152-point k-mesh for the optics, 96 empty bands): 16 min on 16 vCPUs (AMD EPYC).", "r²SCAN single point with independent-particle optics (8 atoms, 144 k-points, 1,152-point k-mesh for the optics, 48 empty bands): 52 s on 16 vCPUs (AMD EPYC).", "r²SCAN single point with independent-particle optics (8 atoms, 120 k-points, 48 empty bands, k·p interpolation between the k-points): 14 min on 4 vCPUs (Intel Xeon).", "Together these used 6.7 vCPU-hours."]}}